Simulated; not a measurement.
{"formula": "CoPO4", "space_group": "Pca2_1", "property": "band gap", "method": {"name": "HSE06, without phonons or spin–orbit coupling", "program": "dft", "known_error": "In our tests on 44 magnetic insulators of 3d metals, HSE06 missed the measured gap, mostly an edge of absorption, by 0.7 eV on average, and was usually too wide."}, "notes": ["The least direct gap is taken within one spin.", "HSE06's band edges were sought on its k-mesh, at points where the ground state's bands lie at or near their edges, and where its own levels pointed to a narrower gap. So a place that symmetry doesn't fix is usually taken from those bands, and is only rough.", "Excitations within a partly filled d shell can absorb light far below this gap.", "Coordinates of k are in the reciprocal axes of the conventional cell.", "The remaining notes are on the crystal's structure and ground state.", "r²SCAN+U can choose the wrong magnetic order, or give one to a crystal that really has none."], "caution": "The crystal's structure or ground state is in some doubt; see the notes after the results.", "values": {"band_gap_eV": 3.03, "gap_type": "indirect, but nearly direct", "valence_top_at": "near k = (0.33, 0.5, 0)", "conduction_bottom_at": "zone-boundary point k = (0, 0.5, 0)", "least_direct_gap_eV": 3.05, "least_direct_gap_at": "near k = (0.11, 0.5, 0)", "sizes_of_the_largest_moments_within_atomic_spheres_μB": {"Co": 2.99, "O": 0.14}}, "measured": ["Measured on CoPO4 (Pnma): ordered moment 3.1 μB (for Co, neutron powder diffraction)."], "structure": {"cell": {"a": 10.255, "b": 5.2, "c": 13.707}, "sites": [["Co", "4a", 0.0356, 0.0602, 0], ["Co", "4a", 0.2249, 0.5663, 0.2487], ["P", "4a", 0.0262, 0.4381, 0.624], ["P", "4a", 0.2151, 0.0699, 0.3769], ["O", "4a", 0.008, 0.1509, 0.6024], ["O", "4a", 0.0164, 0.4023, 0.0352], ["O", "4a", 0.0521, 0.4954, 0.2163], ["O", "4a", 0.0685, 0.0505, 0.3988], ["O", "4a", 0.1716, 0.4869, 0.6438], ["O", "4a", 0.2081, 0.9878, 0.968], ["O", "4a", 0.2565, 0.3457, 0.352], ["O", "4a", 0.2444, 0.9009, 0.2874]], "relaxed_in": "r²SCAN+U (U = 2.3 eV on Co)", "starting_structure": "a calculated one from the Materials Project"}, "ground_state": {"method": "r²SCAN+U", "program": "dft", "energy_above_hull_meV_per_atom": 71, "band_gap_eV": 1.63, "magnetic_order": "ferrimagnetic"}, "notes_on_the_results": {"notes": ["At their nearest, the two edges' k-points lie 0.20 Å⁻¹ apart.", "Both edges belong to the spin of the negative moments.", "The remaining notes are on the crystal's structure and ground state.", "Another structure of this formula, one from the Materials Project in space group Cmcm, lies 56 meV per atom below the crystal.", "Another structure of this formula, one from the Materials Project in space group Pnma, lies 49 meV per atom below the crystal.", "Its opposed Co moments are equal, as in an antiferromagnet, and it counts as ferrimagnetic only because no symmetry relates their sites."]}, "run_times": {"this_property": ["HSE06 single point with band energies (48 atoms, 8 k-points, bands at 6 k-points, spin-polarised): 2.7 min on 32 vCPUs (Intel Xeon)."]}}